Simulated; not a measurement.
{"formula": "ZnMnIrO6", "space_group": "P-31c", "property": "electronic permittivity and Born charges", "method": {"name": "HSE06 perturbation theory, with the ions held, on the structure from r²SCAN+U (U = 1.7 eV on Mn), in its magnetic order and averaged over that order's domains", "program": "dft", "known_error": "In our tests of HSE06 on 15 magnetic insulators, beside four in which it gave no value or didn't finish, the electronic permittivity was typically 6% from the measured one, and no crystal's mean error was much over 10%, except in two compounds of Eu, whose values were 20 and 51% too high, but no tested crystal had a moment on a 4d or 5d metal."}, "notes": ["The indices and the reflectance, at normal incidence, hold well below the gap and above the vibrations, and the polarisability is by Clausius and Mossotti's relation. A single permittivity is a mean over directions, and the single index and the reflectance follow from the mean electronic permittivity. The principal indices are listed lowest first, and the birefringence is their spread.", "Tensors have x along a and y in the plane of a and b, and a Born tensor is that of the atom at its site's listed position, with a row for each direction of the field.", "The structure's stability wasn't tested in HSE06.", "The values leave out spin–orbit coupling.", "The remaining notes are on the crystal's structure and ground state.", "r²SCAN+U can choose the wrong magnetic order, or give one to a crystal that really has none."], "caution": "Some of these results are doubtful; see the notes after them.", "values": {"electronic_permittivity": 9.11, "refractive_index": 3.02, "principal_refractive_indices": [2.444, 3.267, 3.267], "birefringence": 0.823, "reflectance_below_the_gap": 0.252, "electronic_polarisability_Å3_per_formula_unit": 16.3, "electronic_permittivity_tensor": [[10.7, 0, 0], [0, 10.7, 0], [0, 0, 5.97]], "born_charges_e": [{"site": "Zn", "mean": 3.02, "tensor": [[2.61, -0.76, 0], [0.76, 2.61, 0], [0, 0, 3.84]]}, {"site": "Mn", "mean": 5.31, "tensor": [[7.68, 0, 0], [0, 7.68, 0], [0, 0, 0.57]]}, {"site": "Ir", "mean": 7.75, "tensor": [[9.12, 0, 0], [0, 9.12, 0], [0, 0, 5.01]]}, {"site": "O", "mean": -2.68, "tensor": [[-3.81, -1.12, 0.61], [-1.9, -2.66, -0.25], [0.92, -0.28, -1.57]]}]}, "structure": {"cell": {"a": 4.955, "c": 8.821}, "sites": [["Zn", "2b", 0, 0, 0], ["Mn", "2c", "1/3", "2/3", 0.25], ["Ir", "2d", "2/3", "1/3", 0.25], ["O", "12i", 0.0053, 0.3554, 0.1331]], "relaxed_in": "r²SCAN+U (U = 1.7 eV on Mn)", "starting_structure": "a calculated one from the Alexandria database"}, "ground_state": {"method": "r²SCAN+U", "program": "dft", "energy_above_hull_meV_per_atom": 63, "magnetic_order": "antiferromagnetic", "kind_of_order_is_decided_in_this_method": false}, "notes_on_the_results": {"notes": ["Where the gap without exact exchange is narrow or closed, as it is here, HSE06's electronic permittivity can be far off.", "The remaining notes are on the crystal's structure and ground state.", "The magnetic order is undecided, since the states that were compared may fill their orbitals differently.", "The crystal has moments on Ir, which has no U, and in our tests on such compounds the gap in r²SCAN+U was typically a third of HSE06's.", "The ground state leaves out spin–orbit coupling, which is strong on Ir, and can change or remove the moments, and with them the order and any gap.", "A further run with spin–orbit coupling ended with markedly other moments than the ground state's, which may or may not be the coupling's doing."]}, "run_times": {"this_property": ["HSE06 single point (36 atoms, 24 k-points, spin-polarised): 64 s on 16 vCPUs (Intel Xeon).", "HSE06 DFPT permittivity and Born charges with their ground state (36 atoms, 24 k-points, further k-points of its own for the field's response, spin-polarised): 31 min on 32 vCPUs (Intel Xeon).", "Together these used 17 vCPU-hours."]}}